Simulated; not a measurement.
{"formula": "Bi2S3", "space_group": "Pnma", "property": "point defect", "of": {"defect": "interstitial S"}, "method": {"name": "HSE06 supercell at one k-point, with the atoms held where r²SCAN+rVV10 left them after a search in PBEsol, and corrected for its size", "program": "VASP 6.6.1, with our DFT code for the band gap and the permittivities, and pydefect 0.10.1 for the correction", "known_error": "This sort of defect wasn't checked systematically, but donors' levels deeper than 0.1 eV were 0.3 eV from measured ones on average, and anion vacancies' 0.5 eV."}, "notes": ["Charges from +4 to −2 were calculated, in a supercell of 60 atoms whose images lie 11.1 Å apart. There, at one mean-value k-point, away from Γ, VASP relaxed 27 defect structures with PBEsol, and then, with r²SCAN+rVV10, the best at each charge that the defect held. A relaxation stops, often at its first step in the second functional, once it is predicted to gain under 4 meV more in the first or 8 meV in the second, and that gain is counted. One that runs out of steps may have up to 50 meV left. The size correction (after Kumagai and Oba) uses a static permittivity of 19 to 95 by axis.", "Only its likeliest places were calculated, so a lower one may have been missed. Only the nearest neighbours are listed, so longer bonds may be left out.", "The remaining notes are on the crystal's structure and ground state.", "Without spin–orbit coupling, the gap in r²SCAN+rVV10 of a compound of Pb, Bi or Po can be far wider than the real one, as it is in PbTe and Bi₂Te₃.", "With spin–orbit coupling a gap in r²SCAN+rVV10 is usually too narrow, so it needn't be nearer the real one than the gap without."], "caution": "Some of these results are doubtful; see the notes after them.", "structure": {"cell": {"a": 11.361, "b": 3.987, "c": 11.076}, "sites": [["Bi", "4c", 0.0133, 0.25, 0.1743], ["Bi", "4c", 0.3393, 0.25, 0.9672], ["S", "4c", 0.0491, 0.25, 0.6286], ["S", "4c", 0.2141, 0.25, 0.3067], ["S", "4c", 0.3784, 0.25, 0.5572]], "relaxed_in": "r²SCAN+rVV10", "starting_structure": "a measured one from the Crystallography Open Database"}, "values": {"host_band_gap_eV": 1.99, "stable_charges": [4, 2, 0, -2], "transition_levels": [{"charges": "+4/+2", "above_valence_band_eV": 0.7, "below_conduction_band_eV": 1.29}, {"charges": "+2/0", "above_valence_band_eV": 0.88, "below_conduction_band_eV": 1.11}, {"charges": "0/-2", "above_valence_band_eV": 1.75, "below_conduction_band_eV": 0.23}]}, "ground_state": {"method": "r²SCAN+rVV10", "program": "our DFT code", "energy_above_hull_meV_per_atom": 0, "magnetic_order": "none"}, "notes_on_the_results": {"notes": ["VASP then ran HSE06 on seven of the defect's structures and on the perfect cell, with the atoms held. Those are the states that were stable in r²SCAN or might become so, and the hybrid hasn't tested any other charge. The valence-band top is the perfect cell's highest level, moved by r²SCAN's step from its k-point to the true top, and the gap of 2.0 eV is HSE06's by our DFT code. These values leave out spin–orbit coupling, which narrows the ground state's gap by 0.47 eV.", "As the Fermi level rises through the gap, the defect's charge goes from +4 to +2, then 0, then −2. (+4/+2) lies 0.70 eV above the valence-band top and 1.29 eV below the conduction-band bottom. It takes more than one electron at once (negative U), and there the charge +3 lies 0.12 eV higher. (+2/0) lies 0.88 eV above the valence-band top and 1.11 eV below the conduction-band bottom. It takes more than one electron at once (negative U), and there the charge +1 lies 0.29 eV higher. (0/−2) lies 1.75 eV above the valence-band top and 0.23 eV below the conduction-band bottom. It takes more than one electron at once (negative U), and there the charge −1 lies 0.73 eV higher.", "Counting from the valence-band top, the study from r²SCAN+rVV10's energies, in the same gap, has (+4/+2) at 0.64 eV; (+2/0) at 0.85 eV; (0/−2) at 1.71 eV.", "At a charge of −2, it has 3 Bi at 2.64 Å and 3 S at 2.75 to 2.89 Å. At a charge of 0, it has 1 S at 2.05 Å. At a charge of +2, it has 2 S at 2.08 Å, and one Bi atom has moved 1.0 Å away from it. At a charge of +4, it has 3 S at 2.06 Å.", "That near the conduction-band bottom, and at so high a charge, (0/−2) may not lie in the gap at all, given the error of the correction for the cell's size. Not every starting structure settled in the search for a distortion that traps a hole at a charge of −2, so a lower state at a charge of −1 may have been missed.", "The remaining notes are on the crystal's structure and ground state.", "Only estimates put some other structures of this formula higher, so one may still be lower. They rest partly on a stored DFT result in ABINIT's r²SCAN, shifted by a fit to the scale of our DFT code's r²SCAN+rVV10, and partly on a structure that a learned potential relaxed, and DFT didn't."]}, "run_times": {"this_property": ["Our DFT code, r²SCAN single point, 2 runs (20 atoms): 8 s (20 k-points) and 15 s (90 k-points) on 4 vCPUs (AMD EPYC).", "Our DFT code, r²SCAN single point with band energies, 3 runs (20 atoms, 20 k-points): from 5 s (bands at 22 k-points) to 7 s (bands at 44 k-points) on 16 vCPUs (AMD EPYC), summing to 19 s.", "Our DFT code, r²SCAN single point with band energies, 3 runs (20 atoms): from 9 s (20 k-points, bands at 10 k-points) to 18 s (48 k-points, bands at 4 k-points) on 4 vCPUs (AMD EPYC), summing to 36 s.", "Our DFT code, HSE06 single point with band energies (20 atoms, 24 k-points, bands at 5 k-points): 73 s on 32 vCPUs (AMD EPYC).", "Our DFT code, r²SCAN DFPT Γ-point phonons, permittivity and Born charges with their ground state (20 atoms, 32 k-points, 108-point k-mesh for the density and further k-points of its own for the field's response): 1.8 min on 16 vCPUs (AMD EPYC).", "pydefect, finite-size charge corrections, 33 runs: 2 to 3 s each on 4 vCPUs, summing to 69 s.", "Its runs, timed or not, include those on the perfect crystal, and the semilocal search for the defect's structures."]}}